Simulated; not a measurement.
{"property": "migration barrier of a dopant or an impurity", "host": "ZnO", "host_structure": "wurtzite", "guest": "C", "defect": "interstitial C", "charge": 4, "unpaired_electrons": 0, "choice_of_charge": "A rough first look in r²SCAN tried the charges +4, +2, 0 and −2, and set aside −2, for which it had no lowest form that held its carriers. This one was taken as the lowest of the rest over part of the gap. It needn't be the stable one at a given Fermi level.", "definition": "The highest point of the lowest path that was found on which the guest can travel without end in at least one direction, counted from the defect's lowest form (a form is a relaxed local minimum), at a fixed charge and spin. As for diffusion in equilibrium, the path needn't pass through that form, though a guest that starts there has to get out of it first. The guest may take a host atom's site while that atom stays beside it (within 3.3 Å for the lowest form, unless the path has a lower one, and about 4.7 Å on the way, or 0.3 Å more in the larger cell). It leaves out the energy to form the defect, and any trapping at others.", "method": "Plane-wave PAW DFT in our DFT code, on the host's r²SCAN lattice, with the supercell fixed and all atoms free. Forms were relaxed from many starts and joined by climbing-image elastic bands, in r²SCAN at 420 eV, in 96 sites with one mean-value k-point. The search then went on from its low forms and hops in 300 sites with one mean-value k-point. In all it took 141 relaxations and 126 bands in r²SCAN. r²SCAN's barrier is from single points on the deciding structures, at 520 eV with 2×2×2 k-points. HSE06's adds to each of those the change from r²SCAN to HSE06 in the 96-site cell, where both relaxed the forms and the bands. HSE06 had no search of its own. The barrier has no spin polarisation. Single points at 420 eV, with the searches' k-points, then tested the lowest form and the highest saddle against r²SCAN's triplet and, if that lay under 2.5 eV above, against a start with opposite spins. Warnings about magnetism can come from those. A charged cell has a uniform background, and no correction, which would nearly cancel in a barrier. There is no zero-point, thermal, spin–orbit or added dispersion term.", "known_errors": "Against measured barriers of interstitials, r²SCAN missed 13 in covalent semiconductors, mostly silicon, by 0.11 eV on average (at worst 0.75 too low); 5 of H, Li and He in TiO₂, SnO₂ and In₂O₃ by 0.42 eV on average (at worst 1.15 too low); and 10 loosely measured ones, most in nitrides, by 0.43 eV on average (at worst 1.15 too low). HSE06 did about as well. None was of a halogen or in HfO₂, ZrO₂ or Al₂O₃, and a measured barrier can include trapping or be along a harder direction. The search can miss a lower form or path. A second one, with other random starts and twice the effort, moved 3 of 97 barriers by over 0.1 eV. VASP, on the same structures, came within 0.02 eV of 18 r²SCAN barriers of closed-shell defects in hosts with a gap, on average, and 0.11 at worst.", "migration_barrier_eV": {"r2SCAN": 1.48, "HSE06": 1.52}, "r2SCAN_barrier_is_for_travel": "within the (0 0 1) plane", "directions": {"about": "These are r²SCAN's as relaxed, and those by extent count from form A. Directions and planes are in the conventional cell, and stand for their equivalents, which together may span more dimensions than one path does. All but the lowest had a lighter search, and so are upper bounds.", "r2SCAN_barriers_by_extent_of_travel_eV": {"within the (0 0 1) plane": 1.48, "in all three dimensions": 1.62}}, "path": {"about": "Structures and energies here are r²SCAN's as relaxed, before the final single points, and energies count from form A. A letter stands for all of a form's copies by symmetry, and a hop may be taken either way. Up to five of the lowest forms are listed, with those on the path. Other atoms than those named may lie well off their sites.", "forms": {"A": {"r2SCAN_energy_eV": 0.0, "is": "C between the sites. Nearest to the guest are 3 O at 1.29 Å."}, "B": {"r2SCAN_energy_eV": 0.1, "is": "C between the sites. Nearest to the guest are 3 O at 1.28 to 1.31 Å."}, "C": {"r2SCAN_energy_eV": 0.19, "is": "C 0.8 Å from a site of Zn, with a displaced Zn atom 2.6 Å from it. Nearest to the guest are 3 O at 1.29 to 1.31 Å."}, "D": {"r2SCAN_energy_eV": 0.28, "is": "C 1.0 Å from a site of Zn, with a displaced Zn atom 2.3 Å from it. Nearest to the guest are 3 O at 1.27 to 1.31 Å."}, "E": {"r2SCAN_energy_eV": 0.3, "is": "C 0.6 Å from a site of Zn, with a displaced Zn atom 2.4 Å from it. Nearest to the guest are 3 O at 1.29 to 1.30 Å."}, "F": {"r2SCAN_energy_eV": 0.5, "is": "C between the sites. Nearest to the guest are 3 O at 1.29 to 1.30 Å."}, "G": {"r2SCAN_energy_eV": 0.88, "is": "C between the sites, with a displaced Zn atom 2.5 Å from it. Nearest to the guest are 4 O at 1.39 to 1.44 Å."}, "H": {"r2SCAN_energy_eV": 1.11, "is": "C between the sites. Nearest to the guest are 4 O at 1.39 to 1.44 Å."}}, "hops": [{"hop": 1, "between": ["A", "H"], "largest_moves": "O by 1.2 Å and C by 0.7 Å", "r2SCAN_energies_along_it_eV": [0.0, 0.12, 0.69, 1.48, 1.11], "is_the_highest": true}, {"hop": 2, "between": ["F", "H"], "largest_moves": "C by 0.7 Å, Zn by 0.6 Å and O by 0.6 Å", "r2SCAN_energies_along_it_eV": [0.5, 0.67, 1.31, 1.12, 1.11]}, {"hop": 3, "between": ["B", "F"], "largest_moves": "O by 1.2 Å and C by 1.0 Å", "r2SCAN_energies_along_it_eV": [0.1, 0.37, 1.36, 1.11, 0.95, 0.5]}, {"hop": 4, "between": ["B", "G"], "largest_moves": "Zn by 1.0 Å and C by 0.8 Å", "r2SCAN_energies_along_it_eV": [0.1, 0.18, 0.4, 1.14, 0.88]}], "a_sequence_of_hops_that_repeats": [1, 2, 3, 4, 4, 3, 2, 1], "at_the_highest_saddle": "Nearest to the guest are 3 O at 1.33 to 1.35 Å and 1 O at 1.85 Å."}, "r2SCAN_as_relaxed_by_sites_in_the_supercell_eV": {"96": 1.45, "300": 1.48, "96, for the larger cell's form and saddle": 1.45}, "structures": {"about": "The cells are the host's r²SCAN ones. The atoms are those within 4.5 Å of the guest, in Å from it, as r²SCAN relaxed them. The saddle needn't lie beside the lowest form.", "space_group": "P6_3mc (186)", "conventional_cell_ang": [[3.235, 0.0, 0.0], [-1.618, 2.802, 0.0], [0.0, 0.0, 5.211]], "supercell_ang": [[0.0, 0.0, -15.634], [8.088, -14.008, 0.0], [-8.088, -14.008, 0.0]], "lowest_form": ["C 0.00 0.00 0.00", "O -1.12 0.65 0.04", "O 0.00 -1.29 0.02", "O 1.12 0.65 0.04", "Zn 2.01 -1.15 0.96", "Zn -2.01 -1.15 0.96", "Zn 0.00 2.32 0.96", "Zn 0.00 -1.89 -2.29", "Zn 1.64 0.96 -2.31", "Zn -1.65 0.96 -2.31", "O 1.63 -0.94 -2.60", "O -1.64 -0.94 -2.60", "O 0.00 1.89 -2.60", "O 1.62 -0.93 2.75", "O -1.62 -0.93 2.75", "O 0.00 1.88 2.76", "O 3.33 -1.92 -0.03", "O -3.34 -1.92 -0.03", "O 0.00 3.85 -0.03", "Zn 0.00 -1.89 3.38", "Zn 1.64 0.96 3.38", "Zn -1.64 0.96 3.38", "Zn 0.00 -4.12 0.78", "Zn 3.58 2.07 0.79", "Zn -3.58 2.07 0.79", "Zn 3.27 -1.88 -2.02", "Zn -3.28 -1.88 -2.02", "Zn 0.00 3.79 -2.02"], "highest_saddle": ["C 0.00 0.00 0.00", "O -1.15 -0.46 0.50", "O 1.15 -0.46 0.50", "O 0.00 1.35 -0.11", "O 0.00 -0.91 -1.62", "Zn 0.00 -1.92 1.50", "Zn 1.82 1.44 1.07", "Zn -1.82 1.44 1.07", "Zn 1.72 -0.33 -2.25", "Zn -1.72 -0.33 -2.25", "Zn 0.00 2.37 -1.97", "O 1.69 1.57 -2.43", "O -1.69 1.57 -2.43", "O 0.00 -3.38 0.37", "Zn 0.00 -3.05 -1.56", "O 0.00 -1.39 3.27", "O -1.61 1.46 2.96", "O 1.61 1.46 2.96", "Zn 3.47 -1.49 1.04", "Zn -3.47 -1.49 1.05", "O 3.22 2.39 0.27", "O -3.22 2.39 0.27", "Zn -1.64 -0.39 3.70", "Zn 1.64 -0.39 3.70", "O -3.29 -1.34 -2.33", "O 3.29 -1.34 -2.33", "Zn 0.00 2.42 3.61", "Zn -3.29 2.47 -1.72", "Zn 3.29 2.47 -1.72"]}, "warnings_in_any_run_including_those_set_aside": {"cutoff_below_recommended": "The cutoff of 420 eV is below the recommended 500 eV.", "lost_moment": "An atom or the cell lost its initial magnetic moment.", "neb_end_point": "The last end point is at least 0.087 eV higher than another geometry on the same side of the energy maximum, so the barrier from this end point is underestimated."}, "run_times": ["a first look at one charge, with several r²SCAN relaxations side by side, in our DFT code (97 atoms): 294 s on 16 vCPUs (AMD EPYC).", "a stretch of the search, which is many r²SCAN relaxations and elastic bands, in our DFT code, 7 runs (97 to 301 atoms): 1,704 to 6,582 s each on 16 vCPUs (AMD EPYC).", "r²SCAN single point, in our DFT code, 2 runs (97 atoms): 17 to 24 s each on 16 vCPUs (AMD EPYC).", "r²SCAN single point, at the higher cutoff and on the finer mesh, in our DFT code, 8 runs (301 atoms): 392 to 509 s each on 16 vCPUs (AMD EPYC).", "relaxations in r²SCAN and then in HSE06, in our DFT code, 3 runs (97 atoms): 105 to 130 s each on 16 vCPUs (AMD EPYC).", "elastic bands in r²SCAN and then in HSE06, with their ends' relaxations, in our DFT code, 5 runs (97 atoms): 350 to 539 s each on 16 vCPUs (AMD EPYC).", "HSE06 single point, in our DFT code (97 atoms): 91 s on 16 vCPUs (AMD EPYC).", "r²SCAN single points that test a closed shell against spin-polarised states, in our DFT code (301 atoms): 844 s on 16 vCPUs (AMD EPYC).", "r²SCAN and HSE06 single points that test a closed shell against spin-polarised states, in our DFT code, 2 runs (97 atoms): 421 to 467 s each on 16 vCPUs (AMD EPYC)."]}